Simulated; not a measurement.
{"formula": "Ba2ZnSi2O7", "space_group": "C2/c", "property": "the electronic and static permittivities, Born charges and optical vibrations at Γ", "method": {"name": "the dielectric response, starting from the crystal as relaxed in HSE06+D3", "program": "our DFT code", "run_in": "HSE06+D3", "as_run": ["Our DFT code calculated the response to a field and the vibrations at Γ by perturbation theory in HSE06+D3, for the relaxed crystal. The force constants come from a coarser k-mesh than usual, and are corrected by the change that r²SCAN shows between the two."], "by_quantity": ["birefringence: HSE06+D3, of the electrons alone, at long wavelengths; in size", "refractive index: HSE06+D3, of the electrons alone, at long wavelengths"], "in_general": "Perturbation theory gives the electronic permittivity and, except in most magnets, the Born charges. Where it can't take the ground state's functional, another stands in. Harmonic vibrations give the ions' part. Against measurements, r²SCAN's electronic permittivity was typically 5% off (HSE06's 2%), at worst 31% high or 66% low, and the top frequency 3%. Across 120 crystals, r²SCAN's static permittivity was typically 4% off below 20, and 21% above. Our DFT code gives the electrons' response and force constants. A repeat uses VASP. Our own scripts take slopes where runs give only forces or Berry phases, impose symmetry and sum rules, find the modes, and apply Gonze and Lee's formulas."}, "notes": ["Our DFT code calculated the response to a field and the vibrations at Γ by perturbation theory in HSE06+D3, for the relaxed crystal. The force constants come from a coarser k-mesh than usual, and are corrected by the change that r²SCAN shows between the two."], "structure": {"cell": {"a": 8.371, "b": 10.628, "c": 8.391, "beta": 111.29}, "sites": [["Ba", "8f", 0.2255, 0.0424, 0.4735], ["Zn", "4e", 0, 0.7406, 0.25], ["Si", "8f", 0.1142, 0.2831, 0.1372], ["O", "4e", 0, 0.3354, 0.25], ["O", "8f", 0.028, 0.3548, 0.9551], ["O", "8f", 0.1094, 0.1327, 0.1322], ["O", "8f", 0.1979, 0.1554, 0.7639]], "relaxed_in": "HSE06+D3", "starting_structure": "a measured one from the Crystallography Open Database"}, "values": {"electronic_permittivity": 2.91, "static_permittivity": 8.8, "refractive_index": 1.705, "birefringence": 0.024, "lowest_optical_vibration_at_Γ_in_cm⁻¹": 70, "highest_vibration_at_Γ_without_the_longitudinal_shift_in_cm⁻¹": 1003, "highest_vibration_at_Γ_with_the_longitudinal_shift_in_cm⁻¹": 1074}, "notes_on_the_results": {"notes": ["Electronic permittivity ε∞, with the ions held: 2.90 along b, and from 2.87 to 2.95 in the plane of a and c, with a mean of 2.91. Well below the gap and above the vibrations, the mean gives a refractive index of 1.705, and the birefringence is 0.024.", "Born charges in e, as means over directions, with their range over an element's sites: Ba +2.68, Zn +2.05, Si +2.97, O −1.96 to −1.88.", "Static permittivity, with the ions free and the cell held: 7.25 along b, and from 9.40 to 9.61 in the plane of a and c, with a mean of 8.76. Of the 5.85 that the ions add to the mean, 1.23 comes from the vibration at 171 cm⁻¹ (kinetic energy 67% O and 20% Zn), 0.77 from that at 120 cm⁻¹ (43% Ba, 26% Zn, 20% O and 11% Si) and 0.64 from that at 193 cm⁻¹ (51% O, 22% Si, 13% Ba and 13% Zn). The lowest vibration that adds 0.1 or more is at 90 cm⁻¹ (90% Ba), and adds 0.13. The polar vibrations' mean frequency, weighted by what each adds and taken over inverse squares, is 165 cm⁻¹.", "Optical vibrations at Γ, without the longitudinal shift, run from 70 to 1003 cm⁻¹, and number 69. The lowest one's kinetic energy is 45% O, 26% Zn and 19% Ba, and the highest one's 54% O and 46% Si. With the field that a long polar wave brings, the highest frequency in any direction is 1074 cm⁻¹."]}, "run_times": {"this_calculation": ["Our DFT code, HSE06+D3 DFPT Γ-point phonons with their ground state (24 atoms, 18 k-points): 10 min on 32 vCPUs (Intel Xeon).", "Our DFT code, r²SCAN DFPT Γ-point phonons with their ground state, 2 runs (24 atoms): 25 s (18 k-points) and 35 s (30 k-points) on 16 vCPUs (AMD EPYC).", "Our DFT code, HSE06 single point (24 atoms, 8 k-points): 14 s on 16 vCPUs (AMD EPYC).", "Our DFT code, HSE06 DFPT permittivity and Born charges with their ground state (24 atoms, 8 k-points): 7.9 min on 16 vCPUs (AMD EPYC).", "Together these used 8.0 vCPU-hours."]}}